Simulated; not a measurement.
{"step": "Co(CH2CCH2)(CO)2* → Co(CO)2* + CH2CCH2*", "face": "Co(0001)", "about": "Part of a network of reactions for the thermal atomic layer deposition of Co on itself. The slab was cut from the crystal at rev-vdW-DF2's lattice (a = 2.478, c = 4.003 Å), and is 6.0 Å thick, with its lowest 50% of atoms held. It's a magnet in rev-vdW-DF2, with up to 1.7 μB on an atom, and the learned potentials that proposed its structures take no spin. In rev-vdW-DF2's tests of this slab with Cl, CO and an adatom, a finer k-mesh than the energies' moved an energy of adsorption by up to 0.02 eV (1.2%), a wider cell (where the site was the same) by 0.01 eV (0.7%), and more held layers by 0.02 eV (0.9%), where the percentages are of those energies' mean size. r²SCAN+rVV10 makes the clean slab a stronger magnet than rev-vdW-DF2 does (1.80 μB an atom against 1.67), and can stand apart on it: counted from CH₄ and H₂, it puts a C atom 0.67 eV higher, against at most 0.13 on the pure metals without spin.", "method": "Plane-wave PAW DFT in our DFT code. rev-vdW-DF2 made the structures and vibrations, from starts that learned potentials proposed, and r²SCAN+rVV10, optB88-vdW and RPBE are single points on those structures. optB88-vdW is close kin to rev-vdW-DF2, so their agreement shows little, and RPBE has no dispersion, so it binds large fragments too weakly. A star marks what is adsorbed. Each fragment is alone in its cell on a clean face, where a film that grows is crowded and rough. Energies are electronic, with no zero-point energy unless they say so. The slab is Co64, with its lowest 32 atoms held, in a cell of 0.85 nm² by 22.5 Å, with a dipole correction. Its k-mesh is 2×2 shifted for structures and 3×3 shifted for energies, which are extrapolated from a Gaussian smearing of 0.2 eV. Each energy had a search for lower electronic states. rev-vdW-DF2's also tested for a magnet, and the other methods have spin only where it found one. Wavenumbers are with the slab held still, so by the reduced mass the stretch of a bond to one of its atoms is too low, by up to about half where that atom is much the lighter. Reactants and products are each at their lowest found, and apart, from runs that aren't among those timed here. Atoms count as bonded within 1.22 times the sum of their covalent radii plus 0.1 Å, and hollows of different stacking aren't told apart.", "search": "The learned potential PET-MAD began 32 scans, and refined the lowest, which it also tried at 24 other places. Another learned potential climbed from 32 copies of the lowest tops. DFT tried 4 of the lowest paths, and a lower one may exist. Moves between sites and conformers are taken to be faster than the step. One calculator jumped between all these structures, which is the likely cause of any warning on its trajectory's energy.", "known_errors": ["Against 15 barriers of small molecules on Ru, Rh, Ir and NiAl, derived from measurements (three are those of functionals that match molecular beams, one of them RPBE), the mean absolute error was 0.41 eV (46% of the mean size) in rev-vdW-DF2, 0.50 (55%) in r²SCAN+rVV10, 0.35 (39%) in optB88-vdW and 0.16 (18%) in RPBE. On average rev-vdW-DF2 put the 7 from the gas 0.56 eV (77%) too low, the 5 splittings on the surface 0.29 eV (31%) too low and the 3 recombinations 0.28 eV (22%) too high. In rev-vdW-DF2, 29 differences between them of over 0.2 eV (0.87 on average) were 58% off, and 86% had the right sign. So rev-vdW-DF2 missed our pass mark (0.2 eV and 25%, with differences under 50% off and 85% right in sign). RPBE met it. Trends between faces are barely tested. No measured case had a halogen, a precursor or a large ligand, or was on Mo or a silicide.", "In all 26 whole reactions that were checked against tabulated enthalpies (of metal halides, carbonyls and RuO₄), all four methods put the way from the gaseous precursor to the film too far uphill, by a mean 1.6 to 1.9 eV a molecule (47% to 57% of the mean size). Their spread doesn't show this error, and how it's shared among the steps is unknown.", "A random 162 steps were searched again on PET-MAD alone, about three times as hard and from another seed. In rev-vdW-DF2 its top was over 0.1 eV lower (about 14% of a typical barrier) in 24, and that much higher in 11. Only 10 of the lower ones were converged saddles that lead to the products, and those were at most 0.5 eV lower.", "As a test of the program alone, VASP made r²SCAN+rVV10 single points on the same structures for 1099 steps of smaller fragments without spin. Its barriers differed from our DFT code's by a mean 0.004 eV (0.6% of their mean size), and by at most 0.03."], "outcome": "The top is a saddle that was converged on DFT's forces, with a negative curvature along its mode. DFT relaxations from its two sides gave the structures before and after it. Those could stop at 0.05 eV/Å, so either may be a shelf and no true minimum.", "top_above_the_reactants_eV": {"rev-vdW-DF2": 0.38, "r²SCAN+rVV10": 0.35, "optB88-vdW": 0.37, "RPBE": 0.31, "range": "0.07 eV, 20% of their mean size (0.03 eV without RPBE)"}, "reaction_energy_eV": {"rev-vdW-DF2": 0.21, "r²SCAN+rVV10": 0.21, "optB88-vdW": 0.15, "RPBE": -0.09, "range": "0.30 eV, 182% of their mean size (0.06 eV without RPBE)", "signs": "differ, but only by RPBE's"}, "rates": {"about": "By transition-state theory, at kT/h over the highest in free energy of the top and the two sides, with no tunnelling, diffusion or count of equivalent paths. Where two fragments meet, a constant is per site, and is to be multiplied by both coverages. The adsorbate's atoms vibrate harmonically on a rigid slab, with imaginary modes and those under 50 cm⁻¹ raised to that, which understates the entropy of what is loosely bound.", "°C": [200, 300, 400], "forward": {"rev-vdW-DF2_zero_point_change_to_the_top_eV": -0.02, "rev-vdW-DF2_prefactor_over_the_top_at_300_°C_per_s": "9.5e+12", "log10_rate_constant_per_s": {"rev-vdW-DF2": [9.1, 9.8, 10.3], "r²SCAN+rVV10": [9.4, 10.1, 10.5], "optB88-vdW": [9.2, 9.9, 10.4], "RPBE": [9.9, 10.5, 10.9], "range": [0.8, 0.7, 0.6], "range_without_RPBE": [0.3, 0.3, 0.2]}}, "backward": {"rev-vdW-DF2_zero_point_change_to_the_top_eV": -0.01, "rev-vdW-DF2_prefactor_over_the_top_at_300_°C_per_s": "2.5e+12", "log10_rate_constant_per_s": {"rev-vdW-DF2": [10.8, 11.1, 11.3], "r²SCAN+rVV10": [11.0, 11.3, 11.5], "optB88-vdW": [10.2, 10.6, 10.9], "RPBE": [8.3, 9.1, 9.6], "range": [2.7, 2.2, 1.9], "range_without_RPBE": [0.8, 0.7, 0.6]}}}, "in_rev-vdW-DF2": {"apart": {"Co(CH2CCH2)(CO)2*": "Co to 3 Co; C to 2 Co (×2); C to 1 Co; C to 3 Co (×2)", "Co(CO)2*": "Co to 3 Co; C to 1 Co; C to 3 Co", "CH2CCH2*": "C to 1 Co; C to 3 Co; C to 2 Co"}, "along_the_path": {"before": {"eV_against_the_top_on_the_structures_mesh": -0.29, "parting_Co1–C5_Å": 1.93, "bonded": "Co to 3 Co; C to 2 Co (×2); C to 1 Co; C to 3 Co (×2)"}, "top": {"eV_against_the_top_on_the_structures_mesh": 0.0, "parting_Co1–C5_Å": 2.45, "bonded": "Co to 3 Co; C to 1 Co (×2); C to 3 Co (×3)"}, "after": {"eV_against_the_top_on_the_structures_mesh": -0.2, "parting_Co1–C5_Å": 3.26, "bonded": "Co to 4 Co; C to 1 Co (×2); C to 3 Co (×3)"}}, "at_the_top": {"bonds_to_the_slab_Å": {"Co1–Co(s)": [2.3, 2.35, 2.42], "C2–Co(s)": [2.01], "C5–Co(s)": [1.95, 2.09, 2.34], "C6–Co(s)": [2.03], "C9–Co(s)": [1.94, 1.97, 1.99], "C11–Co(s)": [1.88, 2.1, 2.1]}, "own_bonds_Å": {"C2–C5": 1.46, "C5–C6": 1.44, "Co1–C9": 2.11, "Co1–O10": 2.04, "C9–O10": 1.25, "Co1–C11": 1.96, "Co1–O12": 2.15, "C11–O12": 1.23}, "bader_charge_e": -1.32, "bader_charges_e": {"Co1": 0.62, "C2": -0.18, "C5": -0.34, "C6": -0.16, "C9": 0.32, "O10": -1.07, "C11": 0.38, "O12": -1.06}, "work_function_eV": {"clean": 5.21, "with_it": 5.16}, "d_band_centre_of_the_bonded_atoms_when_clean_eV": -1.39, "moment_of_the_cell_μB": {"clean": 106.89, "with_it": 104.07}, "largest_move_of_a_slab_atom_Å": 0.16, "wavenumbers_cm-1": "125i 76 103 114 135 162 194 206 212 252 279 310 321 332 339 349 364 393 422 487 584 634 858 889 918 934 1076 1210 1385 1409 1425 1507 2926 2970 2985 3046", "structure_Å": "Co1 0.00 0.00 1.84; C2 3.35 -1.21 1.98; H3 4.19 -0.94 2.65; H4 2.90 -2.17 2.27; C5 2.43 -0.14 1.61; C6 2.65 1.22 2.05; H7 3.54 1.40 2.67; H8 1.81 1.87 2.33; C9 -0.89 1.85 1.37; O10 -0.84 1.69 2.61; C11 0.15 -1.93 1.49; O12 0.10 -1.96 2.72; Co(s) -1.06 -1.03 0.02; Co(s) 1.43 -0.95 0.14; Co(s) 0.27 1.23 -0.09; Co(s) 3.96 -1.01 0.07; Co(s) 2.78 1.19 0.03; Co(s) -2.22 1.15 0.08; Co(s) -0.99 3.31 0.09; Co(s) 0.25 -3.13 0.05"}}, "doubts": ["Some of these results are doubtful; see the notes after them."], "notes_on_the_results": {"doubts": ["Co(CH2CCH2)(CO)2* changes the cell's moment by -2.8 μB in rev-vdW-DF2, but by -0.2 in r²SCAN+rVV10, so their magnetic states may differ.", "CH2CCH2* had the program's warning on its electronic state: unconfirmed state.", "The top changes the cell's moment by -2.8 μB in rev-vdW-DF2, but by -0.4 in r²SCAN+rVV10, so their magnetic states may differ."]}, "run_times": ["a search for a fragment's poses with the learned potential PET-MAD (76 atoms): 1,374 s on 16 vCPUs (Intel Xeon).", "a search for a step's saddles with the learned potential PET-MAD (76 atoms): 843 s on 16 vCPUs (Intel Xeon).", "rev-vdW-DF2 search for a saddle and its ends in our DFT code, with the learned potential PET-MAD choosing the steps, 2 runs (76 atoms): 1,780 to 2,263 s each on 16 vCPUs (Intel Xeon).", "rev-vdW-DF2 relaxation of a slab in our DFT code (64 atoms): 82 s on 16 vCPUs (Intel Xeon).", "rev-vdW-DF2 single point on a slab in our DFT code, with a search for lower electronic states, 3 runs (64 to 76 atoms): 138 to 553 s each on 16 vCPUs (Intel Xeon).", "r²SCAN+rVV10 single point on a slab in our DFT code, with a search for lower electronic states, 2 runs (64 to 76 atoms): 241 to 549 s each on 16 vCPUs (AMD EPYC).", "optB88-vdW single point on a slab in our DFT code, with a search for lower electronic states, 2 runs (64 to 76 atoms): 277 to 327 s each on 16 vCPUs (Intel Xeon).", "RPBE single point on a slab in our DFT code, with a search for lower electronic states, 2 runs (64 to 76 atoms): 124 to 294 s each on 16 vCPUs (AMD EPYC, Intel Xeon).", "searches for saddles and their ends with a learned potential, and not DFT (76 atoms): 29 s on one shared H100.", "rev-vdW-DF2 force constants of an adsorbate by finite differences in our DFT code, 2 runs (76 atoms): 1,401 to 1,662 s each on 16 vCPUs (Intel Xeon)."]}